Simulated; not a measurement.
{"formula": "Mg2Pt3Sb", "space_group": "R-3m", "property": "relaxed structure and formation energy", "method": {"name": "r²SCAN", "program": "our DFT code", "known_error": "On alloys and other crystals with few anions or none in our tests, it missed measured formation enthalpies by 0.05 eV per atom and volumes by 1.5% on average. Its competing phases and elements may have used any of our builds. Put on one zero, their energies agreed within 0.13 meV per atom in nine of ten, but about one magnetic run in fifty ended in another state."}, "notes": ["A learned potential took the relaxation's first steps, and DFT finished it. No distortion of lower symmetry was looked for, except any that an order of spins or orbitals brings, so the crystal may be unstable against one.", "The values with spin–orbit coupling rest on a further run, with no atom moved. All the others leave it out. In our tests on six compounds, our DFT code and VASP differed by 0.01 eV per atom on average in the coupling's effect on the formation energy.", "The hull is built from a list of measured and predicted phases of these elements, in the same method. Most of those were relaxed by a learned potential and then loosely by DFT, which in a few left the potential's cell as it was.", "In our tests the cohesive energies of 22 transition metals missed by 0.4 eV per atom on average, and a compound carries its elements' errors in proportion.", "The states at the Fermi level are averaged over about 0.1 eV.", "The formation energy is relative to hcp Mg, fcc Pt and rhombohedral Sb.", "Our list of phases has no other structure of this formula, so none was compared."], "structure": {"cell": {"a": 5.516, "c": 12.39}, "sites": [["Mg", "6c", 0, 0, 0.3749], ["Pt", "9d", 0.5, 0, 0.5], ["Sb", "3a", 0, 0, 0]], "relaxed_in": "r²SCAN", "before_relaxation": {"source": "a guess, made by putting other elements into a structure that a learned potential had relaxed, and scaling its cell", "space_group": "R-3m", "cell": {"a": 5.542, "c": 12.41}, "sites": [["Mg", "6c", 0, 0, 0.3752], ["Pt", "9d", 0.5, 0, 0.5], ["Sb", "3a", 0, 0, 0]]}}, "values": {"formation_energy_eV_per_atom": -0.589, "energy_above_hull_meV_per_atom": 180, "cohesive_energy_eV_per_atom": 4.42, "band_gap_eV": 0.0, "states_at_fermi_level_per_eV_per_atom": 0.37, "unenhanced_sommerfeld_coefficient_mJ_per_K2_per_mol_of_atoms": 0.88, "density_g_per_cm3": 11.53, "volume_Å3_per_atom": 18.14, "magnetic_order": "none", "formation_energy_with_spin_orbit_eV_per_atom": -0.554, "band_gap_with_spin_orbit_eV": 0.0, "states_at_fermi_level_with_spin_orbit_per_eV_per_atom": 0.4, "dimensions_of_bonding": 3, "is_polar": false, "nearest_neighbours_Å": {"Pt–Sb": 2.61, "Mg–Pt": 3.03}, "neighbours": {"Mg": "9 Pt (3 at 3.03 and 6 at 3.16 Å), 4 Mg (1 at 3.10 and 3 at 3.35 Å) and 3 Sb at 3.23 Å", "Pt": "2 Sb at 2.61 Å, 4 Pt at 2.76 Å and 6 Mg (2 at 3.03 and 4 at 3.16 Å)", "Sb": "6 Pt at 2.61 Å and 6 Mg at 3.23 Å [icosahedron]"}, "lowest_mixture_of_other_formulas": [{"formula": "MgPt", "space_group": "P4/mmm", "share_of_atoms": 0.583, "formation_energy_eV_per_atom": -0.912, "structure_is_by_analogy": true}, {"formula": "PtSb2", "space_group": "Pa-3", "share_of_atoms": 0.25, "formation_energy_eV_per_atom": -0.53, "structure_is_from": "the Materials Project"}, {"formula": "MgPt3", "space_group": "Pm-3m", "share_of_atoms": 0.167, "formation_energy_eV_per_atom": -0.625, "structure_is_from": "the Materials Project"}], "energy_above_that_mixture_meV_per_atom": 180}, "notes_on_the_results": {"notes": ["No lower state came from starting with parallel spins."]}, "run_times": {"relaxation_and_ground_state": ["The learned potential PET-MAD, first guess at the structure, which DFT may not use (6 atoms): 14 s on 4 vCPUs (AMD EPYC).", "Our DFT code, r²SCAN single point, 5 runs (6 atoms): from 6 s (7×7×7 k-mesh, light settings) to 14 s (1,024 k-points) on 4 vCPUs (AMD EPYC), summing to 51 s.", "Our DFT code, r²SCAN relaxation (6 atoms, 7×7×7 k-mesh, 4 steps): 5 s on 4 vCPUs (AMD EPYC).", "Our DFT code, r²SCAN single point with band energies (6 atoms, 484 k-points, bands at 247 k-points): 21 s on 4 vCPUs (AMD EPYC).", "Our DFT code, r²SCAN single point with density of states (6 atoms, 243 k-points, 1,944-point k-mesh for the density of states): 13 s on 4 vCPUs (AMD EPYC).", "Our DFT code, r²SCAN+SOC single point with density of states (6 atoms, 243 k-points, 1,944-point k-mesh for the density of states): 16 s on 16 vCPUs (AMD EPYC).", "Together these used 11 vCPU-minutes."]}}